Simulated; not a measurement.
{"formula": "Sr2Pt3O8", "space_group": "R-3m", "property": "orbital make-up of the electronic states", "method": {"name": "r²SCAN, with Löwdin's projections of the states", "program": "our DFT code", "known_error": "In our tests on 61 crystals, our DFT code and VASP agreed within 0.05 eV on a centre and 1 point on a share nine times in ten, but another choice of orbitals often changes a share by 10 to 60% of itself, and typically moves a centre by 0.1 eV, or by 0.3 for an early metal's d and 0.7 for a metal's p."}, "notes": ["Our DFT code projects the states on free atoms' orbitals, made orthogonal by Löwdin's method, and our own script averages over energy, so counts and shares are approximate.", "A shell's centre is the mean energy of the middle 80% of its filled states, over all its element's atoms, and its marks are the means around their 10% and 90% points. Its count includes its share of the bonds, so a formally empty shell has one too.", "What a shell has below the lowest energy that is counted, as in the 2s bands of N, O and F, is left out, so its count can be short.", "Energies are from the valence-band top, and states are counted down to −12 eV. A shell may have gaps between its marks, so its centre is a mean and needn't be a level. Weight in a distant band can pull a mark far out, and the centre too.", "The shares of the highest filled and the lowest empty state are means over any states that are degenerate with them. Those within 0.3 eV can differ, since a flatter band nearby can outweigh that state.", "The rest of the states lies in shells that aren't named, such as most elements' outer s, or in no orbital, as between the atoms. Most metals' empty p shells aren't projected on, so their neighbours' counts and shares take in part of that weight.", "The empty d shell of Sr is projected on for the shares, and not for the counts.", "The d shell of Sr is wide enough to take in part of the neighbours' states, so its weight in the filled states can be too high.", "These states are calculated without spin–orbit coupling, which would split Pt 5d."], "caution": "The crystal's structure or ground state is in some doubt; see the notes after the results.", "structure": {"cell": {"a": 6.322, "c": 16.121}, "sites": [["Sr", "6c", 0, 0, 0.3559], ["Pt", "9d", 0.5, 0, 0.5], ["O", "6c", 0, 0, 0.1082], ["O", "18h", 0.1471, 0.8529, 0.2327]], "relaxed_in": "r²SCAN", "starting_structure": "a calculated one, made by putting other elements into a structure from the Materials Project or the Crystallography Open Database and relaxing it with the learned potential PET-OMat"}, "values": {"filled_shells": {"Pt 5d": {"electrons_per_atom": 7.6, "centre_eV": -4.23, "lower_mark_eV": -7.3, "upper_mark_eV": -1.2}, "O 2p": {"electrons_per_atom": 5.0, "centre_eV": -4.05, "lower_mark_eV": -7.1, "upper_mark_eV": -1.4}}, "shares_within_0.3_eV_of_the_valence_band_top_percent": {"O 2p": 53, "Pt 5d": 42, "Sr 4d": 1, "the rest": 4}, "shares_within_0.3_eV_of_the_conduction_band_bottom_percent": {"Pt 5d": 52, "O 2p": 32, "Sr 4d": 5, "the rest": 11}, "shares_of_the_highest_filled_state_percent": {"O 2p": 54, "Pt 5d": 40, "Sr 4d": 1, "the rest": 4}, "shares_of_the_lowest_empty_state_percent": {"Pt 5d": 53, "O 2p": 29, "Sr 4d": 7, "the rest": 12}}, "ground_state": {"method": "r²SCAN", "program": "our DFT code", "energy_above_hull_meV_per_atom": 0, "magnetic_order": "none"}, "notes_on_the_results": {"notes": ["The remaining notes are on the crystal's structure and ground state.", "In our tests on compounds of Rh, Ir, Pd, Pt or Au with oxygen or a halogen, so narrow a gap in r²SCAN was typically 45 to 65% narrower than HSE06's, which may itself be too wide."]}, "run_times": {"this_property": ["Our DFT code, r²SCAN single point with density of states, 2 runs (13 atoms, 6×6×6 k-mesh, 11×11×11 k-mesh for the density of states): 12 s each on 16 vCPUs (AMD EPYC).", "Of these, the runs added for the analysis of the shells (methods run: r²SCAN) used 3.2 vCPU-minutes.", "Of these, the runs added for the analysis of the band edges (methods run: r²SCAN) used 3.2 vCPU-minutes.", "A calculation may also rest on runs that weren't added for it."]}}